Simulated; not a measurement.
{"formula": "Ba3SrIr2O9", "space_group": "C2/c", "property": "dielectric response", "method": {"name": "PBEsol+U (U = 2.5 eV on Ir) perturbation theory, at 0 K, in its magnetic order", "program": "dft", "known_error": "In our tests of PBEsol on magnetic insulators, nearly all with a U, the electronic permittivity was typically 17% above the measured one (17 crystals, whose mean errors ran from 5 to 40%), and the static one typically 15% off, mostly too high, and at worst by about 43% (19, many measured at room temperature), but no tested crystal had a moment on a 4d or 5d metal."}, "notes": ["The remaining notes are on the crystal's structure and ground state.", "The magnetic orders were compared without spin–orbit coupling, which is strong on Ir, and can change which is lowest.", "r²SCAN can choose the wrong magnetic order, or give one to a crystal that really has none."], "caution": "Some of these results are doubtful; see the notes after them.", "values": {"static_permittivity": null, "electronic_permittivity": null, "ionic_permittivity": null, "refractive_index": null, "principal_refractive_indices": null, "birefringence": null, "reflectance_below_the_gap": null, "electronic_polarisability_Å3_per_formula_unit": null, "static_permittivity_tensor": null, "electronic_permittivity_tensor": null, "born_charges_e": null, "infrared_active_frequencies_cm-1": null, "permittivity_that_each_adds": null, "other_optical_frequencies_cm-1": null, "highest_polar_longitudinal_frequency_cm-1": null}, "structure": {"cell": {"a": 6.029, "b": 10.322, "c": 14.891, "beta": 92.95}, "sites": [["Ba", "4e", 0, 0.0098, 0.25], ["Ba", "8f", 0.0076, 0.3331, 0.5899], ["Sr", "4a", 0, 0, 0], ["Ir", "8f", 0.0229, 0.336, 0.1663], ["O", "4e", 0, 0.4912, 0.25], ["O", "8f", 0.0444, 0.1817, 0.095], ["O", "8f", 0.1784, 0.4083, 0.4239], ["O", "8f", 0.2311, 0.0904, 0.8933], ["O", "8f", 0.2287, 0.2613, 0.2649]], "relaxed_in": "r²SCAN", "starting_structure": "a calculated one from the Materials Project"}, "ground_state": {"method": "r²SCAN", "program": "dft", "energy_above_hull_meV_per_atom": 13, "magnetic_order": "antiferromagnetic"}, "notes_on_the_results": {"notes": ["In r²SCAN the gap is under 0.3 eV, so the crystal was relaxed again in PBEsol+U, with a U of 2.5 eV on Ir. These results are for that crystal, and the structure that is given is the one from which it began. The new cell is 2.1% smaller, and its gap on the k-mesh is 0.14 eV.", "The numbers that follow are only as calculated, and are too unsure to count as results. In PBEsol+U the least direct gap is only 0.24 eV, under our limit of 0.3 eV, below which the response to a field may not be converged.", "Electronic permittivity ε∞, with the ions held: 12.59 along b, and from 10.34 to 19.71 in the plane of a and c, with a mean of 14.22. Well below the gap and above the vibrations, the mean gives a refractive index of 3.770, and the birefringence is 1.223. The least direct gap is only 0.24 eV in PBEsol+U, whose gaps are usually too narrow, so the electronic permittivity and the figures that grow with it may be too large. In our tests r²SCAN's ε∞ was 7% above measurement in GaAs, but 29% in Cu₂O, whose band edge has d states.", "Born charges in e, as means over directions, with their range over an element's sites: Ba +2.26 to +3.12, Sr +4.23, Ir +3.78, O −3.03 to −0.97.", "The static permittivity is too unsure to count as a result. A vibration at Γ is imaginary, at 103i cm⁻¹, so in PBEsol+U the crystal would distort, unless zero-point motion or heat holds it. The ions' response holds only at a minimum. Moving the atoms along the vibration at 103i cm⁻¹ would lower the space group to Cc. From the electrons and the real vibrations alone, the static permittivity would be 28.5 along b, and from 28.1 to 48.3 in the plane of a and c, with a mean of 34.9. That leaves out a polar vibration that came out imaginary or at zero, so a real crystal's value may be far higher for a field along that vibration's dipole.", "Optical vibrations at Γ, without the longitudinal shift, run from 103i to 758 cm⁻¹, and number 87. The lowest optical vibration's kinetic energy is 71% O and 22% Ir, and the highest one's 96% O. With the field that a long polar wave brings, the polar vibrations reach 698 cm⁻¹ at most, so the highest frequency is still the 758 of one that isn't polar.", "By site, the lowest vibration's kinetic energy is 33% O1, 22% Ir and 16% O2.", "Spin–orbit coupling closes the gap in r²SCAN, so these values, which leave it out, may be far off.", "The remaining notes are on the crystal's structure and ground state.", "Without a U, the gap in r²SCAN of a compound with moments on an open d shell can be several times too narrow.", "By the formula's charges, its Ir has four 5d electrons, and in an octahedron spin–orbit coupling usually leaves such an ion with no moment (J = 0). So the real crystal may well have no moments on Ir, and no order of them. In our tests K₂OsBr₆ and Ba₂YIrO₆ kept their moments even with the coupling, though both are really non-magnetic (Warzanowski et al., doi:10.1103/PhysRevB.108.125120, 2023; and Hammerath et al., arXiv:1707.06027, 2017)."]}, "run_times": {"this_property": ["PBEsol+U single point, 8 runs (60 atoms, spin-polarised): from 17 s (12 k-points) to 53 s (48 k-points) on 16 vCPUs (AMD EPYC), summing to 4.3 min.", "PBEsol+U search for the lowest filling of the orbitals (60 atoms, 4 k-points, spin-polarised, light settings): 4.2 min on 16 vCPUs (AMD EPYC).", "PBEsol+U relaxation (60 atoms, 30 k-points, spin-polarised, 7 steps): 64 s on 16 vCPUs (AMD EPYC).", "PBEsol+U single point with band energies, 3 runs (60 atoms, 48 k-points, spin-polarised): from 63 s (bands at 22 k-points) to 2.3 min (bands at 81 k-points) on 16 vCPUs (AMD EPYC), summing to 5.0 min.", "PBEsol+U DFPT Γ-point phonons, permittivity and Born charges with their ground state (60 atoms, 48 k-points, further k-points of its own for the field's response, spin-polarised): 99 min on 16 vCPUs (AMD EPYC).", "Together these used 30 vCPU-hours."]}}